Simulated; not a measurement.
{"formula": "PrAlO3", "space_group": "R-3c", "property": "relaxed structure and ground state", "method": {"name": "r²SCAN", "program": "VASP 6.6.1", "in_general": "The crystal is relaxed with density functional theory in VASP, a plane-wave PAW code, using r²SCAN, a meta-GGA functional, with spin. DFT starts from a learned potential's guess (PET-MAD or PET-OMat) where that lies near the starting structure, and from the starting structure too where the guess goes far. A few collinear magnetic orders are tried wherever a moment survives, and the relaxation keeps the starting symmetry unless such an order lowers it. All this is at 0 K, for perfectly ordered crystals, without zero-point energy, spin–orbit coupling, a Hubbard U or long-range dispersion forces. VASP gives the energies, forces and stresses, and our own optimiser moves the atoms and the cell, with the stress corrected for the finite cutoff.", "caveats": ["Holding 4f in the core leaves false steps in formation energy. Beyond La's own error against measurement, our sesquioxides in plain r²SCAN are bound too weakly by 0.4 eV for each Pr, 0.2 for Nd and 0.1 for Sm, Gd or Lu, and too strongly by 0.1 for Tb to Er and 0.25 for Tm.", "The steps are smaller in halides and alloys. The energy above competing phases mostly cancels these steps. A frozen 4f shell overstates the lanthanides' contraction. In our r²SCAN tests against measured cells, insulators' volumes were typically 2% too large with Pr or Nd and 1 to 2% too small with Dy to Tm, against 0.5% too large with Y, La or Lu.", "Our PAW files hold the 4f electrons of Pr in the core, as those of a trivalent ion, so its 4f moments and levels are left out unless a method treats that shell by name."]}, "notes": ["Pr is calculated as trivalent, with its 4f electrons held in the core, so their moment and levels are left out.", "Holding 4f in the core leaves false steps in formation energy. Beyond La's own error against measurement, our sesquioxides in plain r²SCAN are bound too weakly by 0.4 eV for each Pr, 0.2 for Nd and 0.1 for Sm, Gd or Lu, and too strongly by 0.1 for Tb to Er and 0.25 for Tm. The steps are smaller in halides and alloys. The energy above competing phases mostly cancels these steps. A frozen 4f shell overstates the lanthanides' contraction. In our r²SCAN tests against measured cells, insulators' volumes were typically 2% too large with Pr or Nd and 1 to 2% too small with Dy to Tm, against 0.5% too large with Y, La or Lu."], "values": {"volume_Å3_per_atom": 10.72, "density_g_per_cm3": 6.69, "formation_energy_eV_per_atom": -3.581, "band_gap_eV": 4.53, "least_direct_gap_eV": 4.58, "magnetic_order_without_4f_moments": "none"}, "structure": {"cell": {"a": 5.348, "c": 12.984}, "sites": [["Pr", "6a", 0, 0, 0.25], ["Al", "6b", 0, 0, 0], ["O", "18e", 0.4575, 0, 0.25]], "relaxed_in": "r²SCAN", "starting_structure": "a calculated one from the Materials Project", "before_relaxation": {"space_group": "R-3c", "cell": {"a": 5.348, "c": 12.972}, "sites": [["Pr", "6a", 0, 0, 0.25], ["Al", "6b", 0, 0, 0], ["O", "18e", 0.4575, 0, 0.25]]}}, "notes_on_the_results": {"notes": ["Relaxed PrAlO₃: space group R-3c, 10 atoms in the primitive cell, 10.72 Å³ per atom, 6.69 g/cm³", "Neighbours: Pr has 12 O (3 at 2.45, 6 at 2.67 and 3 at 2.90 Å) [PrO₁₂ cuboctahedron]. Al has 6 O at 1.90 Å [AlO₆ octahedron]. O has 2 Al at 1.90 Å (166° apart) and 4 Pr (1 at 2.45, 2 at 2.67 and 1 at 2.90 Å). The shortest Pr–Al distance is 3.25 Å, Pr–Pr 3.77 Å and Al–Al 3.77 Å.", "Formation energy: −3.581 eV per atom, from double hcp Pr (space group P6_3/mmc), fcc Al (space group Fm-3m) and O₂ molecules.", "Magnetism: no moments survive from a start with parallel spins. Pr's 4f moment is left out, since its 4f electrons are held in the core.", "Band gap (r²SCAN): 4.53 eV, indirect, from the zone-boundary point k = (0, 0.5, 1) to Γ. The least direct gap is 4.58 eV, at Γ. Here k is in the reciprocal axes of the conventional cell."]}, "run_times": {"this_calculation": ["VASP, r²SCAN single point, 2 runs (10 atoms): 70 s (50 k-points, spin-polarised, light settings) and 2.3 min (6×6×6 k-mesh) on 4 vCPUs (AMD EPYC).", "The learned potential PET-OMat, finite-difference Hessian to precondition DFT's relaxation (10 atoms): 13 s on 4 vCPUs (AMD EPYC).", "VASP, r²SCAN relaxation (10 atoms, 50 k-points, 2 steps): 2.7 min on 4 vCPUs (AMD EPYC).", "VASP, r²SCAN single point with band energies (10 atoms, 108 k-points, bands at 73 k-points): 3.6 min on 4 vCPUs (AMD EPYC).", "Together these used 40 vCPU-minutes."]}}